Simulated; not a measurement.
{"formula": "Y3Ir3In2Sn", "space_group": "Amm2", "property": "plasma frequency and Fermi velocity", "method": {"name": "r²SCAN", "program": "The DFT code and BoltzTraP2 26.3.1", "known_error": "In our tests on 28 metals, its plasma frequencies missed the measured ones by 13% in the median and were mostly too high, most of all in the magnets Fe and FeSn, at 1.7 and 2.6 times the measured."}, "notes": ["BoltzTraP2 interpolated the bands from 1276 irreducible k-points. The sums over the Fermi surface are at 300 K, without spin–orbit coupling. The plasma frequency is Drude's, unscreened. All electrons are taken to have one mean free path λ, which isn't calculated. Correlations that make electrons heavier are left out."], "values": {"plasma_frequency_eV": 3.22, "rms_fermi_velocity_1e5_m_per_s": 3.63, "resistivity_times_mean_free_path_1e-16_ohm_m2": 18.8, "lowest_plasma_frequency_eV": 2.37, "highest_plasma_frequency_eV": 4.33, "resistivity_times_mean_free_path_along_best_axis_1e-16_ohm_m2": 11.2, "resistivity_times_mean_free_path_along_worst_axis_1e-16_ohm_m2": 30.3}, "structure": {"cell": {"a": 3.949, "b": 12.977, "c": 7.448}, "sites": [["Y", "2a", 0, 0, 0], ["Y", "4d", 0, 0.2032, 0.3907], ["Ir", "2a", 0, 0, 0.5863], ["Ir", "4e", 0.5, 0.1653, 0.0981], ["In", "4e", 0.5, 0.1283, 0.7234], ["Sn", "2b", 0.5, 0, 0.3382]], "relaxed_in": "r²SCAN", "starting_structure": "a calculated one from the Open Quantum Materials Database"}, "ground_state": {"method": "r²SCAN", "program": "dft", "energy_above_hull_meV_per_atom": 2, "magnetic_order": "none"}, "notes_on_the_results": {"notes": ["The plasma frequency is 4.33 eV along a, 2.60 along b and 2.37 along c, with a root mean square of 3.22. On their own k-mesh, these sums have 0.64 states per eV and atom at the Fermi level.", "The resistivity times λ is 11.2 × 10⁻¹⁶ Ω m² along a, 26.8 along b and 30.3 along c, with a harmonic mean of 18.8."]}, "run_times": {"this_property": ["r²SCAN single point with band energies (9 atoms, 240 k-points, bands at 79 k-points): 31 s on 4 vCPUs (AMD EPYC).", "r²SCAN single point with band energies, 6 runs (9 atoms, 240 k-points): from 14 s (bands at 195 k-points) to 47 s (bands at 1,276 k-points) on 16 vCPUs (AMD EPYC), summing to 2.8 min.", "BoltzTraP2, band interpolation and Boltzmann transport, 4 runs (9 atoms, 6 bands): from 2 s (79 irreducible k-points) to 14 s (1,276 irreducible k-points) on 4 vCPUs (AMD EPYC), summing to 24 s.", "Together these used 48 vCPU-minutes."]}}